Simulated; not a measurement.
{"formula": "Pt2InSe3", "space_group": "P-3m1", "property": "optical response and colour of a metal", "method": {"name": "r²SCAN", "program": "dft", "known_error": "In our tests on 21 metals, its reflectance near 633 nm missed the measured one by 4 percentage points in the median, but by 19 to 28 in copper, TiN and AuAl₂, and in an earlier test by 38 in VN."}, "notes": ["The spectrum is that of independent particles, without local fields or spin–orbit coupling. The free electrons' damping isn't calculated, but taken as 0.1 eV. The transitions between bands are smeared by 0.1 eV, and their lifetimes, which would smooth peaks and dips, are left out.", "A reflectance is a flat surface's at normal incidence, and the colour is that of its mirror reflection in daylight. They and ε are means over polarisations. The film is free-standing and has that mean ε, and the sunlight is AM1.5G. The sphere is far smaller than the wavelength, and a value for a range is a mean over photon energy. The dip is the lowest clear local minimum from 390 to 750 nm, and its place is only rough.", "The lowest plasmon is taken as the first energy at which ε₁ rises through zero with an ε₂ under 2, or under 5 if that zero is sharp. The strongest peak of energy loss can lie far higher. Over 8 eV ε₁ often grazes zero, so the plasmon can be many eV wide, and another zero could have counted. Its energy hasn't been tested against measurement."], "values": {"unscreened_plasma_energy_of_free_electrons_eV": 2.45, "least_unscreened_plasma_energy_over_polarisations_eV": 2.33, "polarisation_of_plasmon_and_onset": "none, as they are those of the mean ε", "lowest_plasmon_eV": 18.94, "interband_onset_eV": null, "reflectance_percent": {"450 nm": 46, "550 nm": 45, "633 nm": 44, "650 nm": 45}, "permittivity_at_633_nm": {"ε1": 4.7, "ε2": 15}, "dip_in_reflectance": {"wavelength_nm": 500, "reflectance_percent": 44}, "interband_ε2": {"0.5 eV": 42, "0.75 eV": 41, "1 eV": 34, "1.25 eV": 21, "1.5 eV": 16, "2 eV": 15, "3 eV": 16, "5 eV": 7.4}, "colour_CIELAB": {"L*": 73, "a*": 1, "b*": -1, "C*": 1}, "sunlight_absorbed_by_an_opaque_piece_percent": 49, "daylight_through_a_10_nm_film_percent": 29, "width_of_hyperbolic_range_eV": 0.0, "absorption_of_a_small_sphere_in_water_um2_per_um3": {"400 to 700 nm": 14, "700 to 1350 nm": 6.9}, "mean_interband_ε2_from_800_to_2500_nm": 31}, "structure": {"cell": {"a": 7.531, "c": 5.299}, "sites": [["Pt", "1a", 0, 0, 0], ["Pt", "3e", 0.5, 0, 0], ["In", "2d", "1/3", "2/3", 0.3423], ["Se", "6i", 0.1715, 0.8285, 0.7626]], "relaxed_in": "r²SCAN", "starting_structure": "a calculated one, made by putting other elements into a structure from the Materials Project or the Crystallography Open Database and relaxing it with the learned potential PET-OMat"}, "ground_state": {"method": "r²SCAN", "program": "dft", "energy_above_hull_meV_per_atom": 13, "magnetic_order": "none"}, "notes_on_the_results": {"notes": ["The free electrons' plasma energy is 2.45 eV (2.5 across c and 2.3 along c). The mean ε₁ first rises through zero at 0.41 eV, but with an ε₂ of 53 that is too damped to count as a plasmon. The lowest zero that is sharp, or has little loss, is the plasmon at 18.94 eV.", "The mean ε₂ of the transitions between bands is already over 1 at 0.3 eV, the lowest energy that is looked at, so no onset is given. A clear window, in which it stays under 1 just above the plasmon, is looked for only where the plasmon lies under 5 eV.", "At 633 nm, depending on the polarisation, it reflects 45% across c and 43% along c, a contrast of 2 points.", "The absorption of a small sphere of it in water has no strong, clear peak between 0.5 and 5 eV, but rises to 60 μm² per μm³ by 5 eV. The sphere's plasmon needs ε₁ near −3.5 and a small ε₂.", "From 3.52 eV to 5.53 eV, ε₁ is negative for one polarisation and positive for another, and that is the widest of several such stretches. But to count as hyperbolic it has to be larger in size than ε₂ in both, and no such range is 0.05 eV wide. Within that stretch it comes nearest at 3.96 eV, where ε is −2.2 + 9.8i across c and 2.1 + 5.4i along c."]}, "run_times": {"this_property": ["r²SCAN single point with independent-particle optics (12 atoms, 243 k-points, 192 bands, k·p interpolation between the k-points): 1.8 min on 4 vCPUs (AMD EPYC)."]}}